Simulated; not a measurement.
{"series": "Core levels after a step on several surfaces: a surface X displaces CO from Ru(chd)(CO)₃", "what_changes": "the surface", "about": "These values are gathered from the members' own records, and the series may have further members that aren't given here. A pair of members is compared in the methods that have both. The methods disagree on it if two put it in opposite orders, each by more than any stated margin, and it's otherwise too close to tell if one is within that margin. Signs are counted likewise. A percentage is null where the mean size is within the margin. Agreement between methods doesn't show that they're right.", "quantities": [{"quantity": "Ru 3d5/2 binding energy from the clean face's vacuum level, in eV", "methods_and_checks": ["Plane-wave PAW DFT in VASP 6.6.1, as the difference of total energies with and without a core hole, corrected on a surface for the hole's periodic images. Each functional takes the same structure, which r²SCAN+rVV10 in our DFT code relaxed, mostly from a learned potential's proposal. Each element's binding energies are tied to one measured line, so the functionals' agreement on their size shows little, and it's their changes between members that test them. The runs have a frozen core, and on our test molecules r²SCAN's 2p shifts of Al, Si, P and S were on average 6 to 7% larger than all-electron PySCF's, by up to 0.6 eV, and some metals' were off by as large a share or more. A small shift whose initial- and final-state parts nearly cancel can be off by a larger one. A member with unlike atoms of an element gives the sort that its note names. Unless the quantity names an element, that atom can be of another element from one member to the next, as the one that binds comes first. Outside metals each face has its own zero, its vacuum level, so a change of binding energy between faces includes that of their potentials, and spectra wouldn't show it as it stands. Members can differ in their site and coverage, and their own records have the known errors."], "members": [{"member": "hydroxylated monoclinic HfO₂(-111), with 2.3 terminal OH and 2.3 bridging OH per nm²", "note": "3d5/2 of Ru in C8H8O2Ru, bonded to 6 C, and to O of the surface; its sort is unchecked against measurements", "r²SCAN": 286.29, "HSE06": 286.21, "PBEsol": 286.07}, {"member": "hydroxylated α-Al₂O₃(0001), with 15.3 bridging OH per nm²", "note": "3d5/2 of Ru in C8H8O2Ru, bonded to 6 C, and to O of the surface; its sort is unchecked against measurements", "r²SCAN": 285.5, "HSE06": 285.4, "PBEsol": 285.33}, {"member": "α-cristobalite SiO₂(101) with 4.9 single silanols per nm²", "note": "3d5/2 of Ru in C8H8O2Ru, bonded to 6 C, and to O of the surface; its sort is unchecked against measurements", "r²SCAN": 286.48, "HSE06": 286.34, "PBEsol": 286.29}, {"member": "β-Si₃N₄(0001) with 6.0 NH₂ and 6.0 NH per nm²", "note": "3d5/2 of Ru in C8H8O2Ru, bonded to 6 C, and to N of the surface; its sort is unchecked against measurements", "r²SCAN": 285.0, "HSE06": 284.89, "PBEsol": 284.81}], "agreement": {"margin": 0.1, "all methods": {"on_each_member's_sign": {"agree": 4, "disagree": 0}, "on_each_pair's_order": {"agree": 6, "disagree": 0}}, "HSE06 against r²SCAN": {"on_each_member's_sign": {"agree": 4, "disagree": 0}, "on_each_pair's_order": {"agree": 6, "disagree": 0}, "mean_difference": -0.108, "mean_absolute_difference_as_percent_of_the_mean_size": 0.0, "mean_absolute_difference_in_changes_between_members_as_percent_of_their_mean_size": 3.6}, "PBEsol against r²SCAN": {"on_each_member's_sign": {"agree": 4, "disagree": 0}, "on_each_pair's_order": {"agree": 6, "disagree": 0}, "mean_difference": -0.193, "mean_absolute_difference_as_percent_of_the_mean_size": 0.1, "mean_absolute_difference_in_changes_between_members_as_percent_of_their_mean_size": 2.9}}}, {"quantity": "O 1s binding energy from the clean face's vacuum level, in eV", "methods_and_checks": ["Plane-wave PAW DFT in VASP 6.6.1, as the difference of total energies with and without a core hole, corrected on a surface for the hole's periodic images. Each functional takes the same structure, which r²SCAN+rVV10 in our DFT code relaxed, mostly from a learned potential's proposal. Each element's binding energies are tied to one measured line, so the functionals' agreement on their size shows little, and it's their changes between members that test them. The runs have a frozen core, and on our test molecules r²SCAN's 2p shifts of Al, Si, P and S were on average 6 to 7% larger than all-electron PySCF's, by up to 0.6 eV, and some metals' were off by as large a share or more. A small shift whose initial- and final-state parts nearly cancel can be off by a larger one. A member with unlike atoms of an element gives the sort that its note names. Unless the quantity names an element, that atom can be of another element from one member to the next, as the one that binds comes first. Outside metals each face has its own zero, its vacuum level, so a change of binding energy between faces includes that of their potentials, and spectra wouldn't show it as it stands. Members can differ in their site and coverage, and their own records have the known errors."], "members": [{"member": "hydroxylated monoclinic HfO₂(-111), with 2.3 terminal OH and 2.3 bridging OH per nm²", "note": "1s of O in C8H8O2Ru, bonded to C, and to Hf of the surface; its sort is unchecked against measurements", "r²SCAN": 538.01, "HSE06": 538.05, "PBEsol": 538.0}, {"member": "hydroxylated α-Al₂O₃(0001), with 15.3 bridging OH per nm²", "note": "1s of O in C8H8O2Ru, bonded to C; its sort is unchecked against measurements", "r²SCAN": 537.34, "HSE06": 537.42, "PBEsol": 537.32}, {"member": "α-cristobalite SiO₂(101) with 4.9 single silanols per nm²", "note": "1s of O in C8H8O2Ru, bonded to C; its sort is unchecked against measurements", "r²SCAN": 538.24, "HSE06": 538.27, "PBEsol": 538.25}, {"member": "β-Si₃N₄(0001) with 6.0 NH₂ and 6.0 NH per nm²", "note": "1s of O in C8H8O2Ru, bonded to C; its sort is unchecked against measurements", "r²SCAN": 536.75, "HSE06": 536.82, "PBEsol": 536.75}], "agreement": {"margin": 0.1, "all methods": {"on_each_member's_sign": {"agree": 4, "disagree": 0}, "on_each_pair's_order": {"agree": 6, "disagree": 0}}, "HSE06 against r²SCAN": {"on_each_member's_sign": {"agree": 4, "disagree": 0}, "on_each_pair's_order": {"agree": 6, "disagree": 0}, "mean_difference": 0.055, "mean_absolute_difference_as_percent_of_the_mean_size": 0.0, "mean_absolute_difference_in_changes_between_members_as_percent_of_their_mean_size": 3.5}, "PBEsol against r²SCAN": {"on_each_member's_sign": {"agree": 4, "disagree": 0}, "on_each_pair's_order": {"agree": 6, "disagree": 0}, "mean_difference": -0.005, "mean_absolute_difference_as_percent_of_the_mean_size": 0.0, "mean_absolute_difference_in_changes_between_members_as_percent_of_their_mean_size": 1.9}}}, {"quantity": "C 1s binding energy from the clean face's vacuum level, in eV", "methods_and_checks": ["Plane-wave PAW DFT in VASP 6.6.1, as the difference of total energies with and without a core hole, corrected on a surface for the hole's periodic images. Each functional takes the same structure, which r²SCAN+rVV10 in our DFT code relaxed, mostly from a learned potential's proposal. Each element's binding energies are tied to one measured line, so the functionals' agreement on their size shows little, and it's their changes between members that test them. The runs have a frozen core, and on our test molecules r²SCAN's 2p shifts of Al, Si, P and S were on average 6 to 7% larger than all-electron PySCF's, by up to 0.6 eV, and some metals' were off by as large a share or more. A small shift whose initial- and final-state parts nearly cancel can be off by a larger one. A member with unlike atoms of an element gives the sort that its note names. Unless the quantity names an element, that atom can be of another element from one member to the next, as the one that binds comes first. Outside metals each face has its own zero, its vacuum level, so a change of binding energy between faces includes that of their potentials, and spectra wouldn't show it as it stands. Members can differ in their site and coverage, and their own records have the known errors."], "members": [{"member": "hydroxylated monoclinic HfO₂(-111), with 2.3 terminal OH and 2.3 bridging OH per nm²", "note": "1s of C in C8H8O2Ru, bonded to O and Ru; its sort is unchecked against measurements", "r²SCAN": 291.91, "HSE06": 292.41, "PBEsol": 291.84}, {"member": "hydroxylated α-Al₂O₃(0001), with 15.3 bridging OH per nm²", "note": "1s of C in C8H8O2Ru, bonded to O and Ru; its sort is unchecked against measurements", "r²SCAN": 291.13, "HSE06": 291.59, "PBEsol": 291.11}, {"member": "α-cristobalite SiO₂(101) with 4.9 single silanols per nm²", "note": "1s of C in C8H8O2Ru, bonded to O and Ru; its sort is unchecked against measurements", "r²SCAN": 292.08, "HSE06": 292.5, "PBEsol": 292.06}, {"member": "β-Si₃N₄(0001) with 6.0 NH₂ and 6.0 NH per nm²", "note": "1s of C in C8H8O2Ru, bonded to O and Ru; its sort is unchecked against measurements", "r²SCAN": 290.57, "HSE06": 291.01, "PBEsol": 290.55}], "agreement": {"margin": 0.1, "all methods": {"on_each_member's_sign": {"agree": 4, "disagree": 0}, "on_each_pair's_order": {"agree": 5, "disagree": 0, "too_close_to_tell": 1}}, "HSE06 against r²SCAN": {"on_each_member's_sign": {"agree": 4, "disagree": 0}, "on_each_pair's_order": {"agree": 5, "disagree": 0, "too_close_to_tell": 1}, "mean_difference": 0.455, "mean_absolute_difference_as_percent_of_the_mean_size": 0.2, "mean_absolute_difference_in_changes_between_members_as_percent_of_their_mean_size": 4.9}, "PBEsol against r²SCAN": {"on_each_member's_sign": {"agree": 4, "disagree": 0}, "on_each_pair's_order": {"agree": 6, "disagree": 0}, "mean_difference": -0.0325, "mean_absolute_difference_as_percent_of_the_mean_size": 0.0, "mean_absolute_difference_in_changes_between_members_as_percent_of_their_mean_size": 2.8}}}, {"quantity": "shift from the substrate's own line, of a surface atom that the species has changed, in eV", "methods_and_checks": ["Plane-wave PAW DFT in VASP 6.6.1, as the difference of total energies with and without a core hole, corrected on a surface for the hole's periodic images. Each functional takes the same structure, which r²SCAN+rVV10 in our DFT code relaxed, mostly from a learned potential's proposal. Each element's binding energies are tied to one measured line, so the functionals' agreement on their size shows little, and it's their changes between members that test them. The runs have a frozen core, and on our test molecules r²SCAN's 2p shifts of Al, Si, P and S were on average 6 to 7% larger than all-electron PySCF's, by up to 0.6 eV, and some metals' were off by as large a share or more. A small shift whose initial- and final-state parts nearly cancel can be off by a larger one. A member with unlike atoms of an element gives the sort that its note names. Unless the quantity names an element, that atom can be of another element from one member to the next, as the one that binds comes first. Outside metals each face has its own zero, its vacuum level, so a change of binding energy between faces includes that of their potentials, and spectra wouldn't show it as it stands. Members can differ in their site and coverage, and their own records have the known errors."], "members": [{"member": "hydroxylated monoclinic HfO₂(-111), with 2.3 terminal OH and 2.3 bridging OH per nm²", "note": "1s of surface O bonded to H and Hf, and to Ru of the species; its sort is unchecked against measurements", "r²SCAN": 1.13, "HSE06": 1.1, "PBEsol": 1.04}, {"member": "hydroxylated α-Al₂O₃(0001), with 15.3 bridging OH per nm²", "note": "1s of surface O bonded to H and 2 Al, and to Ru of the species; its sort is unchecked against measurements", "r²SCAN": 1.37, "HSE06": 1.38, "PBEsol": 1.3}, {"member": "α-cristobalite SiO₂(101) with 4.9 single silanols per nm²", "note": "1s of surface O bonded to H and Si, and to Ru of the species; its sort is unchecked against measurements", "r²SCAN": 0.84, "HSE06": 0.83, "PBEsol": 0.8}, {"member": "β-Si₃N₄(0001) with 6.0 NH₂ and 6.0 NH per nm²", "note": "1s of surface N bonded to 2 H and Si, and to Ru of the species; its sort is unchecked against measurements", "r²SCAN": 2.09, "HSE06": 2.09, "PBEsol": 1.98}], "agreement": {"margin": 0.1, "all methods": {"on_each_member's_sign": {"agree": 4, "disagree": 0}, "on_each_pair's_order": {"agree": 6, "disagree": 0}}, "HSE06 against r²SCAN": {"on_each_member's_sign": {"agree": 4, "disagree": 0}, "on_each_pair's_order": {"agree": 6, "disagree": 0}, "mean_difference": -0.0075, "mean_absolute_difference_as_percent_of_the_mean_size": 0.9, "mean_absolute_difference_in_changes_between_members_as_percent_of_their_mean_size": 3.3}, "PBEsol against r²SCAN": {"on_each_member's_sign": {"agree": 4, "disagree": 0}, "on_each_pair's_order": {"agree": 6, "disagree": 0}, "mean_difference": -0.0775, "mean_absolute_difference_as_percent_of_the_mean_size": 5.7, "mean_absolute_difference_in_changes_between_members_as_percent_of_their_mean_size": 5.8}}}]}